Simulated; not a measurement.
{"formula": "MgFe5", "space_group": "F-43m", "property": "magnetic ground state among collinear orders", "method": {"name": "r²SCAN", "program": "dft", "known_error": "On metals of V to Ni other than oxides and halides in our tests, it told rightly whether a magnet has a net moment or is an antiferromagnet in 82 of 96, made strong magnets' net moments 14% too large on average, and gave moments to 13 of 22 that have no magnetic order. Its competing phases and elements may have used any of our builds. Put on one zero, their energies agreed within 0.13 meV per atom in nine of ten, but about one magnetic run in fifty ended in another state."}, "notes": ["The moments are spins alone, and a site's is that within a sphere whose radius is about 0.4 of its atom's shortest bond.", "A label such as Fe1 counts that element's sites, in the structure's order.", "Moments that are too large can reverse the polarisation's sign, as they do in iron.", "r²SCAN puts the magnetic metals Cr, Fe and Co too low in energy beside many of their compounds, so one that has been made can seem unstable, most of all where that element is among its competing phases.", "In our tests r²SCAN made most magnetic metals' net moments too large, a few by over half. A weak moment can be several times too large, and even a large one may not be real."], "caution": "Some of these results are doubtful; see the notes after them.", "values": {"magnetic_order": "ferromagnetic", "kind_of_order_is_decided_in_this_method": true, "net_moment_μB_per_formula_unit": 12.82, "magnetisation_T": 1.88, "site_moments_μB": {"Mg": -0.19, "Fe1": 3.09, "Fe2": 2.66}, "spin_polarisation_at_fermi_level_percent": -79, "list_of_orders": [{"order": "parallel spins", "energy_meV_per_magnetic_atom": 0}, {"order": "spins opposed in none of the Fe2–Fe2 pairs at 2.39 Å, half at 2.42 Å and 1/4 of the Fe1–Fe2 pairs at 2.82 Å", "energy_meV_per_magnetic_atom": 93}, {"order": "spins opposed in 2/3 of the Fe2–Fe2 pairs at 2.39 Å, none at 2.42 Å and 1/3 of the Fe1–Fe2 pairs at 2.82 Å", "energy_meV_per_magnetic_atom": 129}]}, "structure": {"cell": {"a": 6.825}, "sites": [["Mg", "4a", 0, 0, 0], ["Fe", "4c", 0.25, 0.25, 0.25], ["Fe", "16e", 0.624, 0.624, 0.624]], "relaxed_in": "r²SCAN", "starting_structure": "a calculated one from the Alexandria database"}, "ground_state": {"method": "r²SCAN", "program": "dft", "energy_above_hull_meV_per_atom": 194}, "notes_on_the_results": {"notes": ["By their coarse meshes of k-points, the list's energies can be several meV off.", "The polarisation is averaged over about 0.1 eV, and is negative since it favours the minority spin.", "This is the lowest state found from 11 collinear starts. The list's distances and energies, per Fe, are from rougher runs with fewer k-points, on the structure relaxed from parallel spins. With the two compared states relaxed and with the full k-points, the best other state lies 79 meV per Fe higher. The list leaves out further states, from +170 up."]}}